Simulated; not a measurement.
{"formula": "La6Pt5Au", "space_group": "C2/m", "property": "electric field gradients and quadrupole couplings", "method": {"name": "r²SCAN", "program": "dft", "known_error": "These runs use's own PAW data, which differ from the ground state's."}, "notes": ["The gradients are for atoms at rest. Vzz is the tensor's principal value of largest size. A coupling is the size of eQVzz/h, for the isotope's tabulated quadrupole moment Q (Stone, IAEA, INDC(NDS)-0833, 2021). A site's number counts its element's sites in the structure's order.", "Spin–orbit coupling is left out, which can move the gradients at and beside Pt and Au. In our tests it moved some heavy elements' by next to nothing, and Bi's in Bi₂Se₃ by over half."], "caution": "Some of these results are doubtful; see the notes after them.", "structure": {"cell": {"a": 7.409, "b": 12.826, "c": 7.383, "beta": 109.55}, "sites": [["La", "4i", 0.2383, 0, 0.7531], ["La", "8j", 0.2414, 0.1726, 0.2432], ["Pt", "2a", 0, 0, 0], ["Pt", "4g", 0, 0.3376, 0], ["Pt", "4h", 0, 0.1674, 0.5], ["Au", "2d", 0, 0.5, 0.5]], "relaxed_in": "r²SCAN", "starting_structure": "a calculated one from the Alexandria database"}, "values": {"sites": {"La1": {"Vzz_1e21_V_per_m2": 1.32, "asymmetry": 0.03, "isotope": "139La", "quadrupole_coupling_size_MHz": 6.55, "highest_NQR_line_MHz": 1.4}, "La2": {"Vzz_1e21_V_per_m2": 1.19, "asymmetry": 0.18, "isotope": "139La", "quadrupole_coupling_size_MHz": 5.93, "highest_NQR_line_MHz": 1.27}, "Pt1": {"Vzz_1e21_V_per_m2": 6.83, "asymmetry": 0.21}, "Pt2": {"Vzz_1e21_V_per_m2": -3.41, "asymmetry": 0.03}, "Pt3": {"Vzz_1e21_V_per_m2": 0.76, "asymmetry": 0.84}, "Au": {"Vzz_1e21_V_per_m2": 1.14, "asymmetry": 0.82, "Vzz_axis": "at 52° to its shortest bond (to La)", "isotope": "197Au", "quadrupole_coupling_size_MHz": 15.1, "highest_NQR_line_MHz": 8.36}}}, "ground_state": {"method": "r²SCAN", "program": "dft", "energy_above_hull_meV_per_atom": 27, "magnetic_order": "none"}, "notes_on_the_results": {"notes": ["At Au, a coarser mesh of k-points changes the gradient by 12%.", "By Löwdin's projections in the DFT code, Au's d orbitals hold 9.62 electrons, and dxy + dx²−y² − (dxz + dyz)/2 − dz² is 0.00, with z along the axis of Vzz. These counts move charge from anions to cations, so they compare only between sites with like neighbours, and to about 0.03 electron. A positive imbalance makes Vzz more positive, but uneven p orbitals, which aren't counted, often outweigh it.", "The gradient at Pt1, Pt2 and Pt3 is what is left of large parts that cancel.", "The gradient at Au is less sure than the known error says. Those of linear gold(I) were 11 to 38% too small, and those of square-planar gold(III) up to 1.9 mm/s off, most of all where the measured one is near zero.", "At La1, La2, Pt1, Pt2 and Pt3, a coarser mesh of k-points may change the gradient by up to a quarter, or by 0.04 × 10²¹ V/m² where it is small.", "We haven't compared a gradient at Pt1, Pt2 and Pt3 with measurement, so the known error doesn't cover it.", "Where the asymmetry is near 1, Vzz's sign and axis say little."]}, "run_times": {"this_property": ["r²SCAN single point with electric field gradients (12 atoms, 576 k-points): 68 s on 16 vCPUs (Intel Xeon).", "r²SCAN single point with electric field gradients on a coarser k-mesh as a check (12 atoms, 288 k-points): 87 s on 4 vCPUs (Intel Xeon).", "r²SCAN single point (12 atoms, 288 k-points): 30 s on 16 vCPUs (AMD EPYC).", "Together these used 32 vCPU-minutes."]}}